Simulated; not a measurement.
{"formula": "EuBS3O12", "space_group": "C2/c", "property": "band gap", "method": {"name": "HSE06, without phonons or spin–orbit coupling", "program": "dft", "known_error": "We have no test on trivalent europium, whose empty 4f level may set the gap, and in our tests on three chalcogenides of divalent europium, whose gaps start from 4f levels, HSE06 was 1 to 1.5 eV narrower than the measured gap."}, "notes": ["HSE06 with spin–orbit coupling isn't set up here for magnets.", "Spin–orbit coupling, which is left out, splits a partly filled f shell, and may change this gap markedly.", "Coordinates of k are in the reciprocal axes of the conventional cell.", "The remaining notes are on the crystal's structure and ground state.", "r²SCAN puts Eu's filled 4f levels too high, which narrows the gap of a compound of divalent Eu or closes it, and its volume can be 5% too small. It also binds trivalent Eu too weakly, by about 0.6 eV for each Eu atom beyond its usual error, in our test against measurement.", "r²SCAN can choose the wrong magnetic order, or give one to a crystal that really has none."], "caution": "The crystal's structure or ground state is in some doubt; see the notes after the results.", "structure": {"cell": {"a": 13.626, "b": 11.512, "c": 11.149, "beta": 93.5}, "sites": [["Eu", "8f", 0.1871, 0.0493, 0.1559], ["B", "8f", -0.0006, 0.3302, 0.9716], ["S", "8f", 0.0775, 0.1506, 0.4194], ["S", "8f", 0.1275, 0.4862, 0.0769], ["S", "8f", 0.1375, 0.2017, 0.8623], ["O", "8f", 0.0213, 0.1208, 0.1261], ["O", "8f", 0.0338, 0.2489, 0.8836], ["O", "8f", 0.0417, 0.4316, 0.5961], ["O", "8f", 0.0776, 0.2778, 0.4624], ["O", "8f", 0.0795, 0.3673, 0.0604], ["O", "8f", 0.111, 0.0795, 0.5215], ["O", "8f", 0.1202, 0.1089, 0.7753], ["O", "8f", 0.1493, 0.1512, 0.328], ["O", "8f", 0.1766, 0.4821, 0.4708], ["O", "8f", 0.1812, 0.16, 0.9769], ["O", "8f", 0.186, 0.4796, 0.1881], ["O", "8f", 0.1938, 0.2973, 0.8152]], "relaxed_in": "r²SCAN", "starting_structure": "a measured one from the Crystallography Open Database"}, "values": {"band_gap_eV": 2.74, "gap_type": "direct", "valence_top_at": "zone-boundary point k = (0.5, 0.5, 0)", "conduction_bottom_at": "zone-boundary point k = (0.5, 0.5, 0)", "least_direct_gap_eV": 2.74, "band_gap_with_spin_orbit_eV": null}, "ground_state": {"method": "r²SCAN", "program": "dft", "energy_above_hull_meV_per_atom": 0, "band_gap_eV": 0.29, "magnetic_order": "ferromagnetic", "kind_of_order_is_decided_in_this_method": false}, "notes_on_the_results": {"notes": ["Both edges belong to the majority spin.", "The conduction bands are as low at the zone-boundary point k = (1, 0, 0), to within 0.01 eV.", "The remaining notes are on the crystal's structure and ground state.", "Its Eu has a moment of about 6 μB, which marks it as trivalent, or nearly so. The real trivalent ion has no moment in its ground state, since its orbital moment, which is left out here, cancels its spin. r²SCAN also puts its one empty majority-spin 4f level at or just above the Fermi level, which closes any real gap or makes it far too narrow.", "The magnetic order is undecided, since the lowest states are too close to rank with confidence."]}, "run_times": {"this_property": ["HSE06 single point with band energies (68 atoms, 8 k-points, bands at 5 k-points, spin-polarised): 2.0 min on 32 vCPUs (AMD EPYC)."]}}